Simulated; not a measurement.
{"formula": "Ba2ScPt4Sn3", "space_group": "P-4m2", "property": "electric field gradients and quadrupole couplings", "method": {"name": "r²SCAN", "program": "dft", "known_error": "These runs use's own PAW data, which differ from the ground state's."}, "notes": ["The gradients are for atoms at rest. Vzz is the tensor's principal value of largest size. A coupling is the size of eQVzz/h, for the isotope's tabulated quadrupole moment Q (Stone, IAEA, INDC(NDS)-0833, 2021). A site's number counts its element's sites in the structure's order.", "Spin–orbit coupling is left out, which can move the gradients at and beside Pt and Sn. In our tests it moved some heavy elements' by next to nothing, and Bi's in Bi₂Se₃ by over half."], "caution": "Some of these results are doubtful; see the notes after them.", "structure": {"cell": {"a": 4.682, "c": 11.022}, "sites": [["Ba", "2g", 0, 0.5, 0.2591], ["Sc", "1a", 0, 0, 0], ["Pt", "1c", 0.5, 0.5, 0.5], ["Pt", "1d", 0, 0, 0.5], ["Pt", "2g", 0, 0.5, 0.8687], ["Sn", "1b", 0.5, 0.5, 0], ["Sn", "2g", 0, 0.5, 0.6214]], "relaxed_in": "r²SCAN", "starting_structure": "a calculated one from the Alexandria database"}, "values": {"sites": {"Ba": {"Vzz_1e21_V_per_m2": 3.8, "asymmetry": 0.92, "isotope": "137Ba", "quadrupole_coupling_size_MHz": 21.7, "highest_NQR_line_MHz": 12.3}, "Sc": {"Vzz_1e21_V_per_m2": 3.84, "asymmetry": 0.0, "isotope": "45Sc", "quadrupole_coupling_size_MHz": 20.4, "highest_NQR_line_MHz": 4.38}, "Pt1": {"Vzz_1e21_V_per_m2": 10.3, "asymmetry": 0.0, "Vzz_axis": "along c"}, "Pt2": {"Vzz_1e21_V_per_m2": 5.02, "asymmetry": 0.0, "Vzz_axis": "along c"}, "Pt3": {"Vzz_1e21_V_per_m2": 35.6, "asymmetry": 0.45, "Vzz_axis": "at right angles to c"}, "Sn1": {"Vzz_1e21_V_per_m2": 1.91, "asymmetry": 0.0}, "Sn2": {"Vzz_1e21_V_per_m2": -3.04, "asymmetry": 0.19}}}, "ground_state": {"method": "r²SCAN", "program": "dft", "energy_above_hull_meV_per_atom": 79, "magnetic_order": "none"}, "notes_on_the_results": {"notes": ["By Löwdin's projections in the DFT code, Pt1's d orbitals hold 9.12 electrons, and dxy + dx²−y² − (dxz + dyz)/2 − dz² is −0.04, with z along the axis of Vzz; Pt2's d orbitals hold 9.12 electrons, and dxy + dx²−y² − (dxz + dyz)/2 − dz² is −0.02, with z along the axis of Vzz; Pt3's d orbitals hold 9.09 electrons, and dxy + dx²−y² − (dxz + dyz)/2 − dz² is 0.00, with z along the axis of Vzz. These counts move charge from anions to cations, so they compare only between sites with like neighbours, and to about 0.03 electron. A positive imbalance makes Vzz more positive, but uneven p orbitals, which aren't counted, often outweigh it.", "The gradient at Pt1, Pt2 and Pt3 is what is left of large parts that cancel.", "At Ba, Sc, Sn1 and Sn2, a coarser mesh of k-points may change the gradient by up to a quarter, or by 0.04 × 10²¹ V/m² where it is small.", "We haven't compared a gradient at Pt1, Pt2 and Pt3 with measurement, so the known error doesn't cover it.", "Where the asymmetry is near 1, Vzz's sign and axis say little."]}, "run_times": {"this_property": ["r²SCAN single point with electric field gradients (10 atoms, 1,620 k-points): 94 s on 4 vCPUs (Intel Xeon).", "r²SCAN single point with electric field gradients on a coarser k-mesh as a check (10 atoms, 768 k-points): 1.8 min on 4 vCPUs (Intel Xeon).", "r²SCAN single point (10 atoms, 384 k-points): 95 s on 4 vCPUs (Intel Xeon).", "Together these used 20 vCPU-minutes."]}}